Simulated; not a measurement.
{"formula": "Ag2Ga2Se3S", "space_group": "C2", "property": "point defect", "of": {"defect": "N on S's site"}, "method": {"name": "HSE06 supercell at one k-point, with the atoms held where r²SCAN left them after a search in PBEsol, and corrected for its size", "program": "VASP 6.6.1, with our DFT code for the band gap and the permittivities, and pydefect 0.10.1 for the correction", "known_error": "Only two deep acceptors' levels were checked, which were 0.06 and 0.13 eV deeper than measured."}, "notes": ["Charges from +1 to −1 were calculated, in a supercell of 48 atoms whose images lie 10.9 Å apart. There, at one mean-value k-point, away from Γ, VASP relaxed eight defect structures with PBEsol, and then, with r²SCAN, the best at each charge that the defect held. A relaxation stops, often at its first step in the second functional, once it is predicted to gain under 4 meV more in the first or 8 meV in the second, and that gain is counted. One that runs out of steps may have up to 50 meV left. The size correction (after Kumagai and Oba) uses a static permittivity of 10.1 to 10.4 by axis.", "Only the nearest neighbours are listed, so longer bonds may be left out.", "The remaining notes are on the crystal's structure and ground state.", "r²SCAN puts Cu's and Ag's filled d levels too high, so such a compound's gap is typically 0.6 to 1.1 eV too narrow, and can close."], "caution": "Some of these results are doubtful; see the notes after them.", "structure": {"cell": {"a": 12.29, "b": 6.011, "c": 5.883, "beta": 118.43}, "sites": [["Ag", "4c", 0.1139, 0, 0.8276], ["Ga", "4c", 0.1246, 0.4961, 0.3764], ["Se", "2a", 0, 0.7206, 0], ["Se", "4c", 0.2429, 0.2359, 0.2699], ["S", "2b", 0, 0.3002, 0.5]], "relaxed_in": "r²SCAN", "starting_structure": "a calculated one from the Materials Project"}, "values": {"host_band_gap_eV": 1.64, "stable_charges": [0, -1], "transition_levels": [{"charges": "0/-1", "above_valence_band_eV": 0.35, "below_conduction_band_eV": 1.29}]}, "ground_state": {"method": "r²SCAN", "program": "our DFT code", "energy_above_hull_meV_per_atom": 2, "magnetic_order": "none"}, "notes_on_the_results": {"notes": ["VASP then ran HSE06 on two of the defect's structures and on the perfect cell, with the atoms held. Those are the states that were stable in r²SCAN or might become so, and the hybrid hasn't tested any other charge. The valence-band top is the perfect cell's highest level, moved by r²SCAN's step from its k-point to the true top, and the gap of 1.6 eV is HSE06's by our DFT code.", "As the Fermi level rises through the gap, the defect's charge goes from 0 to −1. (0/−1) lies 0.35 eV above the valence-band top and 1.29 eV below the conduction-band bottom. No positive state was found to be stable in the gap.", "Counting from the valence-band top, the study from r²SCAN's energies, in the same gap, has (0/−1) at 0.53 eV.", "At a charge of −1, it has 2 Ga at 1.87 Å and 2 Ag at 2.25 Å, where S had 2 Ga at 2.31 Å and 2 Ag at 2.52 Å. At a charge of 0, with one unpaired electron and 43% of the atoms' spin on one N, it has 2 Ga at 1.91 Å and 2 Ag at 2.23 Å, where S had 2 Ga at 2.31 Å and 2 Ag at 2.52 Å.", "At a charge of +1 at least one starting structure didn't settle, or rearranged the whole cell, and is left out."]}, "run_times": {"this_property": ["Our DFT code, r²SCAN single point (8 atoms, 60 k-points): 11 s on 4 vCPUs (AMD EPYC).", "Our DFT code, HSE06 single point with band energies (8 atoms, 75 k-points, bands at 1 k-point): 1.7 min on 16 vCPUs (AMD EPYC).", "Our DFT code, r²SCAN single point with band energies (8 atoms, 5×5×5 k-mesh, bands at 4 k-points): 20 s on 4 vCPUs (AMD EPYC).", "Our DFT code, r²SCAN DFPT Γ-point phonons, permittivity and Born charges with their ground state (8 atoms, 135 k-points, 594-point k-mesh for the density and further k-points of its own for the field's response): 5.2 min on 16 vCPUs (AMD EPYC).", "pydefect, finite-size charge corrections, 8 runs: 2 s each on 4 vCPUs (AMD EPYC), summing to 16 s.", "Its runs, timed or not, include those on the perfect crystal, and the semilocal search for the defect's structures."]}}